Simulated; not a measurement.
{"formula": "Sc2PdAl", "space_group": "P4/mmm", "property": "orbital make-up of the electronic states", "method": {"name": "r²SCAN, with Löwdin's projections of the states", "program": "our DFT code", "known_error": "In our tests on 61 crystals, our DFT code and VASP agreed within 0.05 eV on a centre and 1 point on a share nine times in ten, but another choice of orbitals often changes a share by 10 to 60% of itself, and typically moves a centre by 0.1 eV, or by 0.3 for an early metal's d and 0.7 for a metal's p."}, "notes": ["Our DFT code projects the states on free atoms' orbitals, made orthogonal by Löwdin's method, and our own script averages over energy, so counts and shares are approximate.", "A shell's centre is the mean energy of the middle 80% of its filled states, over all its element's atoms, and its marks are the means around their 10% and 90% points. Its count includes its share of the bonds, so a formally empty shell has one too.", "Energies are from the Fermi level, and states are counted down to −12 eV, or −17 for Sc 3d and Al 3p. A shell may have gaps between its marks, so its centre is a mean and needn't be a level. Weight in a distant band can pull a mark far out, and the centre too.", "Densities of states are of both spins, and are converged to about 5%, except beside narrow peaks and in dips. Those at the Fermi level are averaged over about 0.1 eV, so beside a steep edge they take in its tail.", "The rest of the states lies in shells that aren't named, such as most elements' outer s, or in no orbital, as between the atoms. Most metals' empty p shells aren't projected on, so their neighbours' counts and shares take in part of that weight.", "The d shell of Sc is wide enough to take in part of the neighbours' states, so its weight in the filled states and at the Fermi level can be too high."], "caution": "The crystal's structure or ground state is in some doubt; see the notes after the results.", "values": {"filled_shells": {"Sc 3d": {"electrons_per_atom": 1.8, "centre_eV": -2.06, "lower_mark_eV": -4.5, "upper_mark_eV": -0.3}, "Pd 4d": {"electrons_per_atom": 9.2, "centre_eV": -3.56, "lower_mark_eV": -4.2, "upper_mark_eV": -2.5}, "Al 3p": {"electrons_per_atom": 2.6, "centre_eV": -2.46, "lower_mark_eV": -4.9, "upper_mark_eV": -0.7}}, "states_at_the_fermi_level_per_eV_per_atom": 0.41, "mean_states_per_eV_per_atom_in_ranges_from_the_fermi_level": {"−1.5 to 0 eV": 0.54, "−0.3 to 0 eV": 0.48, "0 to 0.3 eV": 0.44, "0 to 1.5 eV": 1.03}, "shares_at_the_fermi_level_percent": {"Sc 3d": 55, "Al 3p": 15, "Pd 4d": 13, "the rest": 17}, "states_at_the_fermi_level_per_eV_per_atom_of_its_element": {"Sc 3d": 0.45, "Pd 4d": 0.21, "Al 3p": 0.25}}, "structure": {"cell": {"a": 4.679, "c": 3.406}, "sites": [["Sc", "2e", 0, 0.5, 0.5], ["Pd", "1a", 0, 0, 0], ["Al", "1c", 0.5, 0.5, 0]], "relaxed_in": "r²SCAN", "starting_structure": "a calculated one from the Alexandria database"}, "ground_state": {"method": "r²SCAN", "program": "our DFT code", "energy_above_hull_meV_per_atom": 38, "magnetic_order": "none"}, "notes_on_the_results": {"notes": ["Within 1.5 eV of the Fermi level the density of states, per eV and atom and averaged over about 0.1 eV, is highest (1.56) at +0.80 eV. Within 1.5 eV of the Fermi level it is lowest (0.39) at +0.05 eV.", "The remaining notes are on the crystal's structure and ground state.", "Another structure of this formula, one from Alexandria in space group P4/mmm too but with its atoms arranged differently, lies 19 meV per atom below the crystal."]}, "run_times": {"this_property": ["Our DFT code, r²SCAN single point with density of states (4 atoms, 640 k-points, 3,724-point k-mesh for the density of states): 11 s on 4 vCPUs (AMD EPYC)."]}}